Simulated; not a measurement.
{"formula": "Ba4Zr3TiO12", "space_group": "P4/mmm", "property": "elastic stiffness", "method": {"name": "r²SCAN, from the stresses under strains of about 1% with the atoms relaxed, at 0 K", "program": "dft", "known_error": "In our tests of r²SCAN on semiconductors and insulators without moments, the bulk modulus was typically 6% from the measured one (167 crystals), and the shear modulus 4%, mostly too high (57)."}, "notes": ["The constants are the independent ones, in Voigt's notation, with x along a and y in the plane of a and b.", "The first three moduli are a polycrystal's, as Hill's means of Reuss's and Voigt's bounds, and they give the sound speeds and the Debye temperature. The hydrostatic bulk modulus is a single crystal's, in the limit of zero pressure. The minimum conductivity is Cahill's estimate of what vibrations alone would carry in the same solid fully disordered, at high temperature, and isn't the crystal's.", "An elastically stable crystal can still have unstable vibrations.", "The remaining notes are on the crystal's structure and ground state.", "The gap in r²SCAN is typically 20 to 30% too narrow, by our tests."], "values": {"bulk_modulus_GPa": 166, "shear_modulus_GPa": 104, "young_modulus_GPa": 258, "poisson_ratio": 0.24, "elastically_stable": true, "elastic_constants_GPa": {"C11": 317, "C12": 89.9, "C13": 89.9, "C33": 319, "C44": 97.5, "C66": 97.9}, "density_g_per_cm3": 6.14, "hydrostatic_bulk_modulus_GPa": 166, "bulk_modulus_bounds_GPa": [166, 166], "shear_modulus_bounds_GPa": [104, 104], "universal_anisotropy_index": 0.03, "bulk_over_shear_modulus": 1.6, "young_moduli_along_x_y_z_GPa": [277, 277, 280], "linear_compressibilities_along_x_y_z_per_TPa": [2.02, 2.02, 2.0], "longitudinal_sound_speed_km_per_s": 7.04, "transverse_sound_speed_km_per_s": 4.11, "mean_sound_speed_km_per_s": 4.56, "debye_temperature_K": 559, "minimum_lattice_thermal_conductivity_W_per_m_K": 1.4}, "structure": {"cell": {"a": 4.165, "c": 16.566}, "sites": [["Ba", "2g", 0, 0, 0.1278], ["Ba", "2g", 0, 0, 0.3831], ["Zr", "1c", 0.5, 0.5, 0], ["Zr", "2h", 0.5, 0.5, 0.2546], ["Ti", "1d", 0.5, 0.5, 0.5], ["O", "2e", 0, 0.5, 0.5], ["O", "2f", 0, 0.5, 0], ["O", "2h", 0.5, 0.5, 0.1276], ["O", "2h", 0.5, 0.5, 0.3836], ["O", "4i", 0, 0.5, 0.2544]], "relaxed_in": "r²SCAN", "starting_structure": "a calculated one from the Materials Project"}, "ground_state": {"method": "r²SCAN", "program": "dft", "energy_above_hull_meV_per_atom": 12, "magnetic_order": "none"}, "run_times": {"this_property": ["r²SCAN relaxation in a fixed cell for the elastic constants, 4 runs (20 atoms, 64 k-points, 5 steps): 29 to 60 s each on 4 vCPUs, summing to 3.0 min."]}}